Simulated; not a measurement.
{"formula": "Y4N2SeS2", "space_group": "C2/m", "property": "electric field gradients and quadrupole couplings", "method": {"name": "r²SCAN", "program": "dft", "known_error": "In our tests on 74 crystals, 83 quadrupole couplings of various elements lay typically 10% from the measured ones, and within 25% four times in five, though small ones can be far off."}, "notes": ["The gradients are for atoms at rest. Vzz is the tensor's principal value of largest size. A coupling is the size of eQVzz/h, for the isotope's tabulated quadrupole moment Q (Stone, IAEA, INDC(NDS)-0833, 2021). A site's number counts its element's sites in the structure's order.", "The remaining notes are on the crystal's structure and ground state.", "The gap in r²SCAN is typically 20 to 30% too narrow, by our tests."], "caution": "Some of these results are doubtful; see the notes after them.", "structure": {"cell": {"a": 12.991, "b": 3.854, "c": 10.015, "beta": 128.26}, "sites": [["Y", "4i", 0.2411, 0, 0.3551], ["Y", "4i", 0.4378, 0, 0.1547], ["N", "4i", 0.3563, 0, 0.6364], ["Se", "2a", 0, 0, 0], ["S", "4i", 0.1746, 0, 0.7822]], "relaxed_in": "r²SCAN", "starting_structure": "a calculated one, made by putting other elements into a structure from the Materials Project or the Crystallography Open Database and relaxing it with the learned potential PET-OMat"}, "values": {"sites": {"Y1": {"Vzz_1e21_V_per_m2": 9.45, "asymmetry": 0.05}, "Y2": {"Vzz_1e21_V_per_m2": -8.9, "asymmetry": 0.2}, "N": {"Vzz_1e21_V_per_m2": -2.06, "asymmetry": 0.11, "Vzz_axis": "at 22° to its shortest bond (to Y)", "isotope": "14N", "quadrupole_coupling_size_MHz": 1.02, "highest_NQR_line_MHz": 0.791}, "Se": {"Vzz_1e21_V_per_m2": 6.29, "asymmetry": 0.75}, "S": {"Vzz_1e21_V_per_m2": 0.74, "asymmetry": 0.83, "isotope": "33S", "quadrupole_coupling_size_MHz": 1.25, "highest_NQR_line_MHz": 0.692}}}, "ground_state": {"method": "r²SCAN", "program": "dft", "energy_above_hull_meV_per_atom": 19, "magnetic_order": "none"}, "notes_on_the_results": {"notes": ["By Löwdin's projections, N's p orbital along the axis of Vzz holds 1.43 electrons, and the two across it 1.41 each on average. These counts move charge from anions to cations, so they compare only between sites with like neighbours, and to about 0.03 electron. In our tests an imbalance of under 0.2 electron followed the gradient poorly.", "Where the asymmetry is near 1, Vzz's sign and axis say little."]}, "run_times": {"this_property": ["r²SCAN single point with electric field gradients (9 atoms, 200 k-points): 13 s on 4 vCPUs (AMD EPYC).", "r²SCAN single point (9 atoms, 200 k-points): 10 s on 4 vCPUs (AMD EPYC).", "Together these used 92 vCPU-seconds."]}}